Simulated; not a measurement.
{"formula": "GeSe", "space_group": "Pnma", "property": "a dopant's or impurity's charge states, levels and formation energy", "of": {"defect": "P on Se's site"}, "series": ["Guests on Se's site in GeSe (Pnma)", "P on Se's site in different crystals"], "results": {"r²SCAN+rVV10": {"method": {"name": "r²SCAN+rVV10 supercell at one k-point, searched from several starting structures in PBEsol, corrected for its size, and set against HSE06's band edges, with the energies of the states that are stable or nearly so from a larger supercell of 96 atoms at four k-points", "program": "VASP 6.6.1 for the supercells and the alignment of the band edges, and our DFT code for the host's permittivities, gap in HSE06 and competing phases, with our own scripts for the search, the relaxations and the size correction", "known_error": "As it's run here, 23 levels of single acceptors were 0.20 eV from measured ones on average, or 48% of their mean depth, and mostly too deep. It gave no value for 1 more, which may be the harder ones. The tests of the method as it's run here weren't blind: the calculation, and our rules for which values count, were refined after results on those cases had been seen, though nothing was fitted to them. With earlier builds and no larger supercell, a blind test missed our pass mark on 15 acceptors, whose depths were 0.20 eV from measured ones on average (75% of the mean depth), and mostly too large. Formation energies were checked only for 8 interstitial 3d metals in Si, and were 0.43 eV (16%) from measured ones on average, and mostly too low.", "formation_energies": "They are VASP's, all raised by 0.01 eV, which is our DFT code's difference from it on single points at a charge of −1, each with its own elements. That is because VASP's PAW files here are lighter."}, "values": {"host_band_gap_in_HSE06_eV": 1.36, "stable_charges": [0, -1], "transition_levels": [{"charges": "0/-1", "rests_on": "a hydrogen-like model with r²SCAN's band mass", "above_valence_band_eV": 0.04, "below_conduction_band_eV": 1.31, "kind": "shallow acceptor"}], "formation_energy_with_fermi_level_at_valence_band_top_eV": {"+1": 1.35, "0": 1.09, "-1": 1.13}, "formation_energy_with_fermi_level_in_mid_gap_eV": 0.45, "growth_for_these_energies": {"favours_the_defect": "most", "chemical_potentials_from_elements_at_0_K_eV": {"P": -0.06, "Se": -0.45}, "in_equilibrium_with": ["the phases into which the crystal would decompose, in its place", "solid GePSe (structure by analogy)", "solid GeSe₂ from the Materials Project"]}}, "bader_charges": {"method": "Bader's partition of r²SCAN+rVV10's density in our DFT code, on VASP's structures and spins, in units of e. They are usually much smaller than formal charges.", "by_the_cell's_charge": {"−1": {"guest": -0.81, "atom_that_it_replaces": -0.69, "nearest_neighbours": [{"element": "Ge", "count": 4, "mean_charge": 0.62, "in_the_perfect_crystal": 0.69}]}}}, "second_code": {"method": "Our DFT code repeated the stable states in r²SCAN+rVV10 as single points on VASP's structures and spins, with its own PAW files and its own energies of the elements. It then searched each for a lower electronic state, with the spin free and the atoms held. The structures, the band edges, any change in a larger supercell and any hydrogen-like estimate are taken from the first calculation, so those aren't checked.", "formation_energy_from_the_elements_in_mid_gap": {"VASP_eV": 0.83, "dft_eV": 0.84, "difference_as_percent": 1.1}, "search_by_charge": {"−1": "It found no state more than 0.05 eV lower."}}}, "HSE06": {"method": {"name": "HSE06 supercell at one k-point, with the atoms relaxed from where r²SCAN+rVV10 left them after a search in PBEsol, and corrected for its size, with r²SCAN+rVV10's changes of energy in a larger supercell of 96 atoms at four k-points", "program": "Our DFT code, after the semilocal runs in VASP 6.6.1, with our own scripts for the search, the relaxations and the size correction", "known_error": "As it's run here, 22 levels of single acceptors were 0.12 eV from measured ones on average, or 29% of their mean depth. It gave no value for 2 more, which may be the harder ones. The tests of the method as it's run here weren't blind: the calculation, and our rules for which values count, were refined after results on those cases had been seen, though nothing was fitted to them."}, "values": {"host_band_gap_eV": 1.37, "stable_charges": [0, -1], "transition_levels": [{"charges": "0/-1", "above_valence_band_eV": 0.05, "below_conduction_band_eV": 1.31, "doubt": "Its hole may be widely spread, which in so small a cell makes it too deep"}]}}, "DD-RSH-CAM": {"method": {"name": "DD-RSH-CAM supercell at one k-point, with the atoms relaxed from where r²SCAN+rVV10 left them after a search in PBEsol, and corrected for its size, with r²SCAN+rVV10's changes of energy in a larger supercell of 96 atoms at four k-points", "program": "Our DFT code, after the semilocal runs in VASP 6.6.1, with our own scripts for the search, the relaxations and the size correction", "known_error": "As it's run here, 20 levels of single acceptors were 0.53 eV from measured ones on average, or 122% of their mean depth, and mostly too deep. We count that as a miss. It gave no value for 4 more, which may be the harder ones. The tests of the method as it's run here weren't blind: the calculation, and our rules for which values count, were refined after results on those cases had been seen, though nothing was fitted to them."}, "values": {"host_band_gap_eV": 1.31, "stable_charges": [0, -1], "transition_levels": [{"charges": "0/-1", "above_valence_band_eV": 0.09, "below_conduction_band_eV": 1.22, "doubt": "Its hole may be widely spread, which in so small a cell makes it too deep"}]}}}, "formation_energy_from_the_elements_in_mid_gap": {"about": "The guest comes from its element at 0 K, and any atom that it replaces returns to its own, so no compound limits their chemical potentials. The Fermi level is in the middle of HSE06's gap, and each method has its own lowest charge there. The elements have r²SCAN's structures and magnetic orders in each method, but for weak moments and moves worth under 0.05 eV, and any change that r²SCAN found in a larger supercell is added in each. Unless it's noted otherwise, the r²SCAN and rev-vdW-DF2 values are VASP's, shifted by our DFT code's difference from it on single points in r²SCAN. The HSE06 value comes from the same code and supercells as its levels, with no dispersion forces. The rev-vdW-DF2 value comes from single points in VASP on r²SCAN's structures and spins, at each charge within 0.5 eV of the lowest in r²SCAN. HSE06's and rev-vdW-DF2's formation energies haven't been checked against measurements.", "r²SCAN+rVV10": {"program": "VASP, shifted towards our DFT code", "charge": -1, "energy_eV": 0.84}, "HSE06": {"program": "our DFT code", "charge": -1, "energy_eV": 0.88, "by_charge_with_fermi_level_at_valence_band_top_eV": {"0": 1.51, "−1": 1.56}}, "rev-vdW-DF2": {"program": "VASP, shifted towards our DFT code", "charge": -1, "energy_eV": 0.85}, "agreement": {"on_the_sign": "they agree", "spread_eV": 0.04, "spread_as_percent_of_the_mean_size": 5}}, "explaining_quantities": {"about": "These are for the first supercell, and the charges that came out stable, except those whose energy is only an estimate. Each functional relaxes from the last one's structure, and stops once it's predicted to gain under 8 meV more (16 in r²SCAN, after its first step), so distances may be a few hundredths of an Å off its own minimum, or still the last one's. One k-point can split bonds that should be equal, by as much as 6% for a soft centre in a narrow gap, and so a splitting of that size doesn't show a real distortion. A guest's move off its site may be false too. Orbitals are Kohn–Sham ones at the supercell's one k-point, which misses the band edges, and count from that functional's own valence-band top with no correction for the cell's charge, so they aren't transition levels. The nearest atoms needn't all be bonded.", "host_band_edges_on_r²SCAN+rVV10's_structure_with_the_mean_potentials_aligned": {"r²SCAN+rVV10": {"valence_band_top_eV": 0.0, "conduction_band_bottom_eV": 1.02}, "HSE06": {"valence_band_top_eV": -0.15, "conduction_band_bottom_eV": 1.21}}, "host_static_permittivity_in_r²SCAN_principal_values": [16.9, 17.6, 22.3], "r²SCAN+rVV10": {"moments_and_shares": "within VASP's atomic spheres", "nearest_atoms_of_the_replaced_atom_Å": {"Ge": [2.54, 2.55, 2.56]}, "by_charge": {"-1": {"nearest_atoms_Å": {"Ge": [2.43, 2.45, 2.58]}, "guest_off_its_site_Å": 0.12, "largest_move_of_a_host_atom_Å": 0.87, "the_cell's_moment_μB": 0, "highest_filled_orbital": {"eV": -0.13, "percent_on_the_guest": 4}, "lowest_empty_orbital": {"eV": 1.35, "percent_on_the_guest": 1}}}}, "HSE06": {"moments_and_shares": "Hirshfeld's and Voronoi's, in our DFT code", "nearest_atoms_of_the_replaced_atom_Å": {"Ge": [2.53, 2.55, 2.56]}, "by_charge": {"0": {"nearest_atoms_Å": {"Ge": [2.43]}, "guest_off_its_site_Å": 0.1, "largest_move_of_a_host_atom_Å": 0.27, "the_cell's_moment_μB": 1, "moment_on_the_guest_μB": 0.18, "highest_filled_orbital": {"eV": -0.08, "percent_on_the_guest": 7}, "lowest_empty_orbital": {"eV": 0.33, "percent_on_the_guest": 15}}, "-1": {"nearest_atoms_Å": {"Ge": [2.43, 2.45, 2.57]}, "guest_off_its_site_Å": 0.13, "largest_move_of_a_host_atom_Å": 0.87, "the_cell's_moment_μB": 0, "highest_filled_orbital": {"eV": -0.14, "percent_on_the_guest": 5}, "lowest_empty_orbital": {"eV": 1.71, "percent_on_the_guest": 1}}}}, "DD-RSH-CAM": {"moments_and_shares": "Hirshfeld's and Voronoi's, in our DFT code", "nearest_atoms_of_the_replaced_atom_Å": {"Ge": [2.54, 2.55, 2.56]}, "by_charge": {"0": {"nearest_atoms_Å": {"Ge": [2.43]}, "guest_off_its_site_Å": 0.11, "largest_move_of_a_host_atom_Å": 0.28, "the_cell's_moment_μB": 1, "moment_on_the_guest_μB": 0.15, "highest_filled_orbital": {"eV": -0.05, "percent_on_the_guest": 7}, "lowest_empty_orbital": {"eV": 0.39, "percent_on_the_guest": 13}}, "-1": {"nearest_atoms_Å": {"Ge": [2.44, 2.46, 2.57]}, "guest_off_its_site_Å": 0.13, "largest_move_of_a_host_atom_Å": 0.87, "the_cell's_moment_μB": 0, "highest_filled_orbital": {"eV": -0.12, "percent_on_the_guest": 5}, "lowest_empty_orbital": {"eV": 1.66, "percent_on_the_guest": 1}}}}}, "structure": {"host": {"relaxed_in": "r²SCAN+rVV10", "relaxed_by": "our DFT code", "cell": {"a": 10.967, "b": 3.797, "c": 4.549}, "sites": [["Ge", "4c", 0.1245, 0.25, 0.1161], ["Se", "4c", 0.3517, 0.25, 0.9891]], "starting_structure": "a measured one from the Crystallography Open Database"}, "defect_in_r²SCAN+rVV10": {"supercell_vectors_Å": [[0.0, -3.797, -9.098], [0.0, -11.391, 0.0], [-10.967, 0.0, -4.549]], "the_16_nearest_atoms_from_the_guest_by_charge_Å": {"-1": [["Ge", -2.36, 0.0, 0.55], ["Ge", 0.32, -1.82, -1.58], ["Ge", 0.29, 1.85, -1.59], ["Ge", 2.11, -0.08, 1.48], ["Ge", 0.17, -1.87, 2.89], ["Ge", 0.19, 1.92, 2.9], ["Se", 3.13, 1.89, 0.08], ["Se", -2.19, -1.89, -2.24], ["Se", -2.22, 1.88, -2.25], ["Se", -2.25, 1.88, 2.27], ["Se", 3.11, -2.03, 0.09], ["Se", -2.27, -1.89, 2.26], ["Se", -0.12, -3.79, 0.05], ["Se", -0.11, 3.8, 0.04], ["Ge", 2.89, -0.1, -2.7], ["Se", -0.12, 0.01, -4.54]]}}}, "notes": {"on all the methods": ["Charges from +1 to −1 were calculated, in a supercell of 48 atoms whose images lie 9.9 Å apart. There, at one mean-value k-point, away from Γ, VASP relaxed 60 defect structures with PBEsol, and then, with r²SCAN+rVV10, the best at each charge that the defect held. A relaxation stops, often at its first step in the second functional, once it is predicted to gain under 4 meV more in the first or 8 meV in the second (16 after its first step), and that gain is counted. One that runs out of steps may have up to 50 meV left. The size correction (after Kumagai and Oba) uses a static permittivity of 17 to 22 by axis. Of the structures in PBEsol, 36 began from random distortions, at charges of +1, 0 and −1, and four of these came to no usable end. Where PBEsol left other forms near the best there, the lowest few were relaxed in r²SCAN+rVV10 too. Last, five in PBEsol began from the best structure of a nearby charge. That stage found no clearly lower state that is counted. Since the first supercell's size can decide between close structures, one more of them, at a charge of −1, was relaxed in r²SCAN+rVV10 in a larger one too. No clearly lower state came of that.", "At a charge of +1 at least one starting structure didn't settle, or moved atoms too far out for this cell, and is left out.", "Only the nearest neighbours are listed, so longer bonds may be left out.", "Every value leaves out spin–orbit coupling, which in r²SCAN+rVV10 narrows the host's gap by 0.02 eV (2%).", "The host was relaxed with its symmetry kept. On a coarser k-mesh that both codes took, VASP's gap with the supercell's PAW files differs from our DFT code's in HSE06 by −0.004 eV (−0.3%), and in DD-RSH-CAM by +0.037 eV (+2.8%).", "DD-RSH-CAM's share of exact exchange comes from the electronic permittivity in r²SCAN, and wasn't made self-consistent. Fitted to the screening in the random-phase approximation on r²SCAN's bands, its inverse range is 1.23 Å⁻¹.", "The search can still miss a lower structure. In 91 settled defects of a random sample, twelve further random starting structures at each charge that they held lowered the least energy at some Fermi level by over 0.1 eV in 11, in r²SCAN's first supercell. The median of those falls was 0.4 eV (17% of the gap), and the largest 1.9 eV. Counting unstable charges too, 27 of 424 states fell by over 0.1 eV. This record's values include no such further random structures.", "To scale any error here, 0.1 eV is 7.4% of this crystal's gap in HSE06. The tests and other runs of ours that the methods' notes cite mostly used earlier builds of the programs."], "on r²SCAN+rVV10": ["Aligned by the mean electrostatic potential, HSE06's valence-band top lies 0.15 eV below r²SCAN+rVV10's, and its conduction-band bottom 0.19 eV above r²SCAN+rVV10's, whose gap is 1.02 eV with the supercell's settings. Unless it is said below, a deep level stays put while those edges move, so its depth changes by that edge's shift.", "With r²SCAN+rVV10, VASP also relaxed the states that are stable or nearly so in a larger supercell, of 96 atoms whose images lie 14.2 Å apart, and corrected them likewise. That changed their energies by +0.09 eV at +1, +0.06 eV at 0 and +0.03 eV at −1. In that cell they and the perfect crystal were last relaxed with four k-points in place of one, which by itself changed their energies by up to 0.06 eV, except that a state with a trapped or a widely spread carrier kept one, and takes that change from a state without it. The results include those changes, while the structures are the first cell's. Any other charge takes the change of the nearest one that was repeated. Counting from the valence-band top, the first cell alone gave (0/−1) shallow, about 0.044 eV from the valence-band top by a hydrogen-like model.", "The level (0/−1) is shallow: no deeper state of its hole was found by a search that began in PBEsol, and a hydrogen-like model with a calculated band mass of 1.2 free-electron masses binds it by roughly 0.044 eV. No positive state was found to be stable in the gap (though the crossing (+1/−1) lies only 0.11 eV inside the valence band).", "At a charge of +1 it or the atoms near it can rearrange, but the best such structure that was found misses being stable by 0.26 eV where it comes nearest: it has 1 Se at 2.33 Å and 3 Ge at 2.45 to 2.51 Å, where Se had 3 Ge at 2.56 Å, and lies 0.8 Å off the site, and one Ge atom has moved 0.8 Å off its site.", "These energies put the crystal 12 meV per atom above its competing phases of other formulas, which is within the functional's error, so it is taken as level with them, which narrows the chemical potentials' range or fixes them.", "With the Fermi level less than 0.23 eV below the conduction-band bottom its energy is below zero, so it would form until it had pushed the Fermi level back.", "The chemical potentials rest on energies at 0 K in r²SCAN+rVV10, by our DFT code, of the elements, the host and any competing phases, each relaxed within its symmetry and searched for lower magnetic states in small cells. Those phases were picked from lists of known and predicted crystals by earlier calculations and learned potentials' estimates, so one may have been missed. Unmeasured cells that seem to be only the host with a little of the guest weren't counted.", "The potentials depend on a compound of which our lists have no measured structure. If it isn't really so stable, the defect would usually cost less."], "on HSE06": ["Our DFT code then relaxed the perfect cell and four of the defect's structures in HSE06, on the same lattice but without dispersion forces. The perfect cell's atoms moved by up to 0.01 Å, which gained 0.01 eV, and the defect's structures were given the same moves beforehand. The valence-band top and the gap of 1.37 eV are HSE06's by our DFT code for the crystal's own cell, whose atoms were relaxed likewise, but on a k-mesh and with its symmetry kept. That widened the gap by 0.01 eV.", "A carrier that is widely spread in r²SCAN isn't shown to be localised in the hybrid. In so small a cell such a hole's exchange with itself and the size correction tend to make its level too deep, and it may really be shallow.", "At each structure's end our DFT code searched for a lower electronic state, with the net spin free. The atoms were held in that search, so it can miss a state that is lower only once they have moved. For the states that count it found none more than 0.03 eV lower.", "With r²SCAN+rVV10, VASP also relaxed the states that are stable or nearly so in a larger supercell, of 96 atoms whose images lie 14.2 Å apart, and corrected them likewise. That changed their energies by +0.09 eV at +1, +0.06 eV at 0 and +0.03 eV at −1. In that cell they and the perfect crystal were last relaxed with four k-points in place of one, which by itself changed their energies by up to 0.06 eV, except that a state with a trapped or a widely spread carrier kept one, and takes that change from a state without it. HSE06 wasn't run in that cell, and its energies at those charges are given the same changes. Any other charge takes the change of the nearest one that was repeated.", "As the Fermi level rises through the gap, the defect's charge goes from 0 to −1. (0/−1) lies 0.05 eV above the valence-band top and 1.31 eV below the conduction-band bottom. No positive state was found to be stable in the gap (though the crossing (+1/0) lies only 0.05 eV inside the valence band).", "Counting from the valence-band top, the study from r²SCAN+rVV10's energies, in HSE06's gap of 1.36 eV on r²SCAN's structure, has (0/−1) shallow, about 0.044 eV from the valence-band top by a hydrogen-like model.", "At a charge of +1 it can rearrange, but the best such structure that was found misses being stable by 0.05 eV where it comes nearest: it has 1 Se at 2.31 Å and 3 Ge at 2.45 to 2.50 Å, where Se had 3 Ge at 2.55 Å, and lies 0.8 Å off the site, and one Ge atom has moved 0.8 Å off its site.", "The defect's own relaxation in HSE06 gained 0.03 eV at +1, 0.02 eV at 0 and 0.01 eV at −1."], "on DD-RSH-CAM": ["Our DFT code then relaxed the perfect cell and four of the defect's structures in DD-RSH-CAM, on the same lattice but without dispersion forces. The perfect cell's atoms moved by up to 0.01 Å, which gained 0.00 eV, and the defect's structures were given the same moves beforehand. The valence-band top and the gap of 1.31 eV are DD-RSH-CAM's by our DFT code for the crystal's own cell, whose atoms were relaxed likewise, but on a k-mesh and with its symmetry kept. That hardly changed the gap. DD-RSH-CAM's share of exact exchange falls from 100% at short range to 8% at long range, which is the inverse of the crystal's electronic permittivity, and is half way between at 0.4 Å.", "A carrier is widely spread in the hybrid. In so small a cell such a hole's exchange with itself and the size correction tend to make its level too deep, and it may really be shallow.", "At each structure's end our DFT code searched for a lower electronic state, with the net spin free. The atoms were held in that search, so it can miss a state that is lower only once they have moved. For the states that count it found none more than 0.03 eV lower.", "With r²SCAN+rVV10, VASP also relaxed the states that are stable or nearly so in a larger supercell, of 96 atoms whose images lie 14.2 Å apart, and corrected them likewise. That changed their energies by +0.09 eV at +1, +0.06 eV at 0 and +0.03 eV at −1. In that cell they and the perfect crystal were last relaxed with four k-points in place of one, which by itself changed their energies by up to 0.06 eV, except that a state with a trapped or a widely spread carrier kept one, and takes that change from a state without it. DD-RSH-CAM wasn't run in that cell, and its energies at those charges are given the same changes. Any other charge takes the change of the nearest one that was repeated.", "As the Fermi level rises through the gap, the defect's charge goes from 0 to −1. (0/−1) lies 0.09 eV above the valence-band top and 1.22 eV below the conduction-band bottom. No positive state was found to be stable in the gap (though the crossing (+1/0) lies only 0.08 eV inside the valence band).", "Counting from the valence-band top, the study from r²SCAN+rVV10's energies, in HSE06's gap of 1.4 eV, has (0/−1) shallow, about 0.044 eV from the valence-band top by a hydrogen-like model.", "At a charge of +1 it can rearrange, but the best such structure that was found misses being stable by 0.08 eV where it comes nearest: it has 1 Se at 2.32 Å and 3 Ge at 2.45 to 2.51 Å, where Se had 3 Ge at 2.56 Å, and lies 0.8 Å off the site, and one Ge atom has moved 0.8 Å off its site.", "The defect's own relaxation in DD-RSH-CAM gained 0.03 eV at +1, 0.02 eV at 0 and 0.01 eV at −1. At a charge of 0 a carrier has a wide orbital, which in so small a cell gains up to 0.14 eV too much by exchange with itself, so it may be bound that much less.", "These further numbers aren't settled. Another state at a charge of 0 isn't counted, since some of the charge is in a band. If it is counted, then by DD-RSH-CAM's own states, at +1, 0 and −1, (0/−1) lies 0.09 eV above the valence-band top. The energy of so spread a hole depends on the cell. At its one k-point, the perfect crystal's highest filled level lies 0.15 eV below the valence-band top, and the hole gains up to 0.14 eV by exchange with itself."]}, "run_times": ["HSE06 single point, with a search for lower states, in our DFT code (48 atoms): 141 s on 8 vCPUs (AMD EPYC).", "HSE06 relaxation, with a search for lower states, in our DFT code, 5 runs (48 atoms): 84 to 453 s each on 8 vCPUs (AMD EPYC, Intel Xeon).", "HSE06 band edges of the host in our DFT code (8 atoms): 8 s on 16 vCPUs (AMD EPYC).", "HSE06 relaxation of the host's own cell in our DFT code (8 atoms): 38 s on 8 vCPUs (Intel Xeon).", "HSE06 band edges of the host in our DFT code (8 atoms): 20 s on 8 vCPUs (AMD EPYC).", "DD-RSH-CAM single point, with a search for lower states, in our DFT code (48 atoms): 209 s on 8 vCPUs (AMD EPYC).", "DD-RSH-CAM relaxation, with a search for lower states, in our DFT code, 5 runs (48 atoms): 121 to 1,382 s each on 8 vCPUs (AMD EPYC, Intel Xeon).", "DD-RSH-CAM band edges of the host in our DFT code (8 atoms): 10 s on 16 vCPUs (AMD EPYC).", "DD-RSH-CAM relaxation of the host's own cell in our DFT code (8 atoms): 96 s on 8 vCPUs (Intel Xeon).", "DD-RSH-CAM band edges of the host in our DFT code (8 atoms): 53 s on 8 vCPUs (Intel Xeon).", "HSE06 single point of a reference in our DFT code, 2 runs (3 to 4 atoms): 9 to 17 s each on 8 vCPUs (AMD EPYC).", "r²SCAN+rVV10 single point, with a search for lower states, in our DFT code, 2 runs (48 atoms): 36 to 149 s each on 8 vCPUs (AMD EPYC, Intel Xeon).", "r²SCAN+rVV10 single point of a reference in our DFT code, 2 runs (3 to 4 atoms): 3 to 10 s each on 8 vCPUs (AMD EPYC, Intel Xeon)."]}